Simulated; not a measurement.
{"property": "migration barrier of a dopant or an impurity", "host": "C", "host_structure": "diamond-cubic", "guest": "He", "defect": "interstitial He", "charge": 0, "unpaired_electrons": 0, "choice_of_charge": "Only this charge was tried. It needn't be the stable one at a given Fermi level.", "definition": "The highest point of the lowest path that was found on which the guest can travel without end in at least one direction, counted from the defect's lowest form (a form is a relaxed local minimum), at a fixed charge and spin. As for diffusion in equilibrium, the path needn't pass through that form, though a guest that starts there has to get out of it first. The guest may take a host atom's site while that atom stays beside it (within 3.3 Å for the lowest form, unless the path has a lower one, and about 4.7 Å on the way, or 0.3 Å more in the larger cell). It leaves out the energy to form the defect, and any trapping at others.", "method": "Plane-wave PAW DFT in our DFT code, on the host's r²SCAN lattice, with the supercell fixed and all atoms free. Forms were relaxed from many starts and joined by climbing-image elastic bands, in r²SCAN at 420 eV, in 128 sites with one mean-value k-point. The search then went on from its low forms and hops in 432 sites with the Γ point. In all it took 33 relaxations and 15 bands in r²SCAN. r²SCAN's barrier is from single points on the deciding structures, at 520 eV with one mean-value k-point. HSE06's adds to each of those the change from r²SCAN to HSE06 in the 128-site cell, where both relaxed the forms and the bands. HSE06 had no search of its own. The barrier has no spin polarisation. Single points at 420 eV, with the searches' k-points, then tested the lowest form and the highest saddle against r²SCAN's triplet and, if that lay under 2.5 eV above, against a start with opposite spins. Warnings about magnetism can come from those. There is no zero-point, thermal, spin–orbit or added dispersion term.", "known_errors": "Against measured barriers of interstitials, r²SCAN missed 13 in covalent semiconductors, mostly silicon, by 0.11 eV on average (at worst 0.75 too low); 5 of H, Li and He in TiO₂, SnO₂ and In₂O₃ by 0.42 eV on average (at worst 1.15 too low); and 10 loosely measured ones, most in nitrides, by 0.43 eV on average (at worst 1.15 too low). HSE06 did about as well. None was of a halogen or in HfO₂, ZrO₂ or Al₂O₃, and a measured barrier can include trapping or be along a harder direction. The search can miss a lower form or path. A second one, with other random starts and twice the effort, moved 3 of 97 barriers by over 0.1 eV. VASP, on the same structures, came within 0.02 eV of 18 r²SCAN barriers of closed-shell defects in hosts with a gap, on average, and 0.11 at worst.", "migration_barrier_eV": {"r2SCAN": 2.25, "HSE06": 2.29}, "r2SCAN_barrier_is_for_travel": "in all three dimensions", "directions": {"about": "These are r²SCAN's as relaxed, and those by extent count from form A. Directions and planes are in the conventional cell, and stand for their equivalents, which together may span more dimensions than one path does. All but the lowest had a lighter search, and so are upper bounds.", "r2SCAN_barriers_by_extent_of_travel_eV": {"in all three dimensions": 2.26}}, "path": {"about": "Structures and energies here are r²SCAN's as relaxed, before the final single points, and energies count from form A. A letter stands for all of a form's copies by symmetry, and a hop may be taken either way. Up to five of the lowest forms are listed, with those on the path. Other atoms than those named may lie well off their sites.", "forms": {"A": {"r2SCAN_energy_eV": 0.0, "is": "He between the sites. Nearest to the guest are 4 C at 1.60 Å and 6 C at 1.82 Å."}, "B": {"r2SCAN_energy_eV": 4.75, "is": "He 0.8 Å from a site of C. Nearest to the guest are 2 C at 1.25 Å and 6 C at 2.02 Å."}}, "hops": [{"hop": 1, "between": ["A", "A"], "largest_moves": "He by 1.5 Å", "r2SCAN_energies_along_it_eV": [0.0, 1.0, 2.26, 0.99, 0.0], "is_the_highest": true}], "a_sequence_of_hops_that_repeats": [1], "at_the_highest_saddle": "Nearest to the guest are 6 C at 1.58 Å."}, "r2SCAN_as_relaxed_by_sites_in_the_supercell_eV": {"128": 2.25, "432": 2.26, "128, for the larger cell's form and saddle": 2.25}, "structures": {"about": "The cells are the host's r²SCAN ones. The atoms are those within 4.5 Å of the guest, in Å from it, as r²SCAN relaxed them. The saddle needn't lie beside the lowest form.", "space_group": "Fd-3m (227)", "conventional_cell_ang": [[3.56, 0.0, 0.0], [0.0, 3.56, 0.0], [0.0, 0.0, 3.56]], "supercell_ang": [[0.0, 10.68, 10.68], [10.68, 0.0, 10.68], [10.68, 10.68, 0.0]], "lowest_form": ["He 0.00 0.00 0.00", "C -0.92 -0.92 0.92", "C 0.92 -0.92 -0.92", "C 0.92 0.92 0.92", "C -0.92 0.92 -0.92", "C 0.00 -1.82 0.00", "C 0.00 0.00 1.82", "C -1.82 0.00 0.00", "C 1.82 0.00 0.00", "C 0.00 0.00 -1.82", "C 0.00 1.82 0.00", "C 0.89 -2.68 0.89", "C -0.89 -2.68 -0.89", "C 0.89 -0.89 2.68", "C -2.68 -0.89 -0.89", "C 2.68 -0.89 0.89", "C -0.89 -0.89 -2.68", "C -0.89 0.89 2.68", "C -2.68 0.89 0.89", "C 2.68 0.89 -0.89", "C 0.89 0.89 -2.68", "C -0.89 2.68 0.89", "C 0.89 2.68 -0.89", "C 1.78 -1.78 1.78", "C -1.78 -1.78 -1.78", "C -1.78 1.78 1.78", "C 1.78 1.78 -1.78", "C -1.80 -1.79 1.79", "C 1.80 -1.79 -1.80", "C 1.80 1.80 1.79", "C -1.79 1.80 -1.80", "C -2.68 -2.68 0.89", "C -0.89 -2.68 2.68", "C -2.68 -0.89 2.68", "C 0.89 -2.68 -2.68", "C 2.68 -2.68 -0.89", "C -2.68 0.89 -2.68", "C 2.68 0.89 2.68", "C 2.68 -0.89 -2.68", "C 0.89 2.68 2.68", "C -2.68 2.68 -0.89", "C 2.68 2.68 0.89", "C -0.89 2.68 -2.68", "C 0.00 -3.57 1.78", "C -1.78 -3.57 0.00", "C 0.00 -1.78 3.57", "C 1.78 -3.57 0.00", "C 0.00 -3.57 -1.78", "C -3.57 -1.78 0.00", "C -1.78 0.00 3.57", "C 3.57 -1.78 0.00", "C -3.57 0.00 1.78", "C -3.57 0.00 -1.78", "C 1.78 0.00 3.57", "C 0.00 -1.78 -3.57", "C 3.57 0.00 1.78", "C 0.00 1.78 3.57", "C -1.78 0.00 -3.57", "C -3.57 1.78 0.00", "C 3.57 0.00 -1.78", "C 1.78 0.00 -3.57", "C 0.00 3.57 1.78", "C 3.57 1.78 0.00", "C -1.78 3.57 0.00", "C 0.00 1.78 -3.57", "C 1.78 3.57 0.00", "C 0.00 3.57 -1.78"], "highest_saddle": ["He 0.00 0.00 0.00", "C 0.49 -1.43 -0.49", "C -0.49 -0.49 -1.43", "C -0.49 1.43 0.49", "C 1.43 -0.49 0.49", "C 0.49 0.49 1.43", "C -1.43 0.49 -0.49", "C 1.31 1.31 -1.31", "C -1.31 -1.31 1.31", "C -0.43 -0.43 2.24", "C -2.24 -0.43 0.43", "C -0.43 -2.24 0.43", "C 0.43 2.24 -0.43", "C 0.43 0.43 -2.24", "C 2.24 0.43 -0.43", "C 1.36 -2.27 -1.36", "C 1.36 1.36 2.27", "C -2.27 1.36 -1.36", "C -1.36 -1.36 -2.27", "C 2.27 -1.36 1.36", "C -1.36 2.27 1.36", "C -1.33 -3.12 -0.45", "C 0.45 -3.12 1.33", "C 1.33 -0.45 -3.12", "C 3.12 -0.45 -1.33", "C -3.12 -1.33 -0.45", "C 0.45 -1.33 3.12", "C 1.33 3.12 0.45", "C -0.45 3.12 -1.33", "C -3.12 0.45 1.33", "C -1.33 0.45 3.12", "C -0.45 1.33 -3.12", "C 3.12 1.33 0.45", "C -2.23 -2.23 -1.35", "C 1.35 -2.23 2.23", "C 2.23 -1.35 -2.23", "C -2.23 1.35 2.23", "C -1.35 2.23 -2.23", "C 2.23 2.23 1.35", "C 2.21 2.21 -2.21", "C -2.21 -2.21 2.21", "C -3.13 2.24 -0.45", "C 2.24 -3.13 -0.45", "C 3.13 -0.45 2.24", "C 0.45 -3.13 -2.24", "C 0.45 2.24 3.13", "C 3.13 -2.24 0.45", "C -2.24 -0.45 -3.13", "C -0.45 -2.24 -3.13", "C -3.13 0.45 -2.24", "C 2.24 0.45 3.13", "C -2.24 3.13 0.45", "C -0.45 3.13 2.24", "C -0.44 -4.01 -1.34", "C 0.44 -1.34 -4.01", "C 4.01 -1.34 -0.44", "C 1.34 -4.01 0.44", "C -1.34 0.44 -4.01", "C 4.01 0.44 1.34", "C -4.01 -0.44 -1.34", "C 1.34 -0.44 4.01", "C -1.34 4.01 -0.44", "C -0.44 1.34 4.01", "C 0.44 4.01 1.34", "C -4.01 1.34 0.44"]}, "warnings_in_any_run_including_those_set_aside": {"cutoff_below_recommended": "The cutoff of 420 eV is below the recommended 700 eV.", "neb_end_point": "The last end point has a residual force of 0.107 eV/Å, so the barrier from this end point is underestimated.", "lost_moment": "An atom or the cell lost its initial magnetic moment."}, "run_times": ["a first look at one charge, with several r²SCAN relaxations side by side, in our DFT code (129 atoms): 82 s on 16 vCPUs (AMD EPYC).", "a stretch of the search, which is many r²SCAN relaxations and elastic bands, in our DFT code, 2 runs (129 to 433 atoms): 611 to 1,620 s each on 16 vCPUs (AMD EPYC).", "r²SCAN single point, in our DFT code, 2 runs (129 atoms): 14 to 15 s each on 16 vCPUs (AMD EPYC).", "r²SCAN single point, at the higher cutoff and on the finer mesh, in our DFT code, 2 runs (433 atoms): 60 to 63 s each on 16 vCPUs (AMD EPYC).", "relaxations in r²SCAN and then in HSE06, in our DFT code (129 atoms): 112 s on 16 vCPUs (AMD EPYC).", "elastic bands in r²SCAN and then in HSE06, with their ends' relaxations, in our DFT code (129 atoms): 257 s on 16 vCPUs (AMD EPYC).", "HSE06 single point, in our DFT code (129 atoms): 72 s on 16 vCPUs (AMD EPYC).", "r²SCAN single points that test a closed shell against spin-polarised states, in our DFT code, 3 runs (129 to 433 atoms): 39 to 171 s each on 16 vCPUs (AMD EPYC)."]}